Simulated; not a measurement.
{"formula": "NaSrB5O9", "space_group": "P2_1/c", "property": "orbital make-up of the electronic states", "method": {"name": "r²SCAN, with Löwdin's projections of the states", "program": "our DFT code", "known_error": "In our tests on 61 crystals, our DFT code and VASP agreed within 0.05 eV on a centre and 1 point on a share nine times in ten, but another choice of orbitals often changes a share by 10 to 60% of itself, and typically moves a centre by 0.1 eV, or by 0.3 for an early metal's d and 0.7 for a metal's p."}, "notes": ["Our DFT code projects the states on free atoms' orbitals, made orthogonal by Löwdin's method, and our own script averages over energy, so counts and shares are approximate.", "A shell's centre is the mean energy of the middle 80% of its filled states, over all its element's atoms, and its marks are the means around their 10% and 90% points. Its count includes its share of the bonds, so a formally empty shell has one too.", "What a shell has below the lowest energy that is counted, as in the 2s bands of N, O and F, is left out, so its count can be short.", "Energies are from the valence-band top, and states are counted down to −12 eV. A shell may have gaps between its marks, so its centre is a mean and needn't be a level. Weight in a distant band can pull a mark far out, and the centre too.", "The shares of the highest filled and the lowest empty state are means over any states that are degenerate with them. Those within 0.3 eV can differ, since a flatter band nearby can outweigh that state.", "The empty d shell of Sr is projected on for the shares, and not for the counts.", "The d shell of Sr is wide enough to take in part of the neighbours' states, so its weight in the filled states can be too high.", "The remaining notes are on the crystal's structure and ground state.", "The gap in r²SCAN is typically 20 to 30% too narrow, by our tests."], "caution": "Some of these results are doubtful; see the notes after them.", "structure": {"cell": {"a": 6.491, "b": 13.95, "c": 8.04, "beta": 106.77}, "sites": [["Na", "4e", 0.0345, 0.085, 0.3497], ["Sr", "4e", 0.3989, 0.7287, 0.4399], ["B", "4e", 0.0558, 0.1441, 0.8685], ["B", "4e", 0.0867, 0.2479, 0.6243], ["B", "4e", 0.287, 0.5498, 0.7362], ["B", "4e", 0.3395, 0.1125, 0.7291], ["B", "4e", 0.4061, 0.5572, 0.1626], ["O", "4e", 0.0167, 0.726, 0.7549], ["O", "4e", 0.0119, 0.1715, 0.0311], ["O", "4e", 0.0727, 0.5588, 0.7002], ["O", "4e", 0.2496, 0.1916, 0.6003], ["O", "4e", 0.2698, 0.0208, 0.6449], ["O", "4e", 0.2813, 0.1268, 0.8872], ["O", "4e", 0.3323, 0.6469, 0.1433], ["O", "4e", 0.3719, 0.0393, 0.2921], ["O", "4e", 0.4215, 0.6248, 0.7268]], "relaxed_in": "r²SCAN", "starting_structure": "a calculated one from the Materials Project"}, "values": {"filled_shells": {"B 2p": {"electrons_per_atom": 1.1, "centre_eV": -4.91, "lower_mark_eV": -7.4, "upper_mark_eV": -2.2}, "O 2p": {"electrons_per_atom": 5.0, "centre_eV": -2.84, "lower_mark_eV": -7.0, "upper_mark_eV": -0.4}}, "shares_within_0.3_eV_of_the_valence_band_top_percent": {"O 2p": 95, "Sr 4d": 1, "B 2p": 1, "the rest": 2}, "shares_within_0.3_eV_of_the_conduction_band_bottom_percent": {"Sr 4d": 17, "O 2p": 3, "B 2p": 3, "the rest": 77}, "shares_of_the_highest_filled_state_percent": {"O 2p": 97, "B 2p": 1, "the rest": 1}, "shares_of_the_lowest_empty_state_percent": {"Sr 4d": 14, "B 2p": 2, "O 2p": 2, "the rest": 82}}, "ground_state": {"method": "r²SCAN", "program": "our DFT code", "energy_above_hull_meV_per_atom": 0, "magnetic_order": "none"}, "notes_on_the_results": {"notes": ["The rest of the states lies in shells that aren't named, such as most elements' outer s, or in no orbital, as between the atoms. At the conduction-band bottom it is so large that the named shells are a poor description. Most metals' empty p shells aren't projected on, so their neighbours' counts and shares take in part of that weight."]}, "run_times": {"this_property": ["Our DFT code, r²SCAN single point with density of states, 2 runs (64 atoms, 48 k-points, 288-point k-mesh for the density of states): 3.4 min each on 16 vCPUs (AMD EPYC).", "Of these, the runs added for the analysis of the shells (methods run: r²SCAN) used 54 vCPU-minutes.", "Of these, the runs added for the analysis of the band edges (methods run: r²SCAN) used 55 vCPU-minutes.", "A calculation may also rest on runs that weren't added for it."]}}